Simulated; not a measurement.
{"formula": "Y8SiAs3Te4", "space_group": "R-3m", "property": "relaxed structure and formation energy", "method": {"name": "r²SCAN+rVV10", "program": "dft"}, "notes": ["A learned potential took the relaxation's first steps, and DFT finished it. No distortion of lower symmetry was looked for, except any that an order of spins or orbitals brings, so the crystal may be unstable against one.", "The values with spin–orbit coupling rest on a further run, with no atom moved. All the others leave it out.", "The hull is built from a list of measured and predicted phases of these elements, in the same method. Most of those were relaxed by a learned potential and then loosely by DFT, which in a few left the potential's cell as it was.", "In our tests the cohesive energies of 22 transition metals missed by 0.4 eV per atom on average, and a compound carries its elements' errors in proportion.", "The states at the Fermi level are averaged over about 0.1 eV.", "A label such as Y1 counts that element's sites, in the structure's order.", "Our list of phases has no other structure of this formula, so none was compared."], "values": {"formation_energy_eV_per_atom": -1.675, "energy_above_hull_meV_per_atom": 0, "cohesive_energy_eV_per_atom": 5.35, "band_gap_eV": 0.0, "states_at_fermi_level_per_eV_per_atom": 0.34, "unenhanced_sommerfeld_coefficient_mJ_per_K2_per_mol_of_atoms": 0.81, "density_g_per_cm3": 5.72, "volume_Å3_per_atom": 26.76, "magnetic_order": "none", "formation_energy_with_spin_orbit_eV_per_atom": -1.671, "band_gap_with_spin_orbit_eV": 0.0, "states_at_fermi_level_with_spin_orbit_per_eV_per_atom": 0.34, "dimensions_of_bonding": 3, "is_polar": false, "nearest_neighbours_Å": {"Y–Si": 2.84, "Y–As": 2.87, "Y–Te": 3.11}, "neighbours": {"Y1": "3 As at 2.87 Å and 3 Te at 3.12 Å [YAs₃Te₃ octahedron, angles 84 to 94°]", "Y2": "1 Si at 2.84 Å, 2 As at 2.88 Å and 3 Te (2 at 3.11 and 1 at 3.15 Å)", "Si": "6 Y at 2.84 Å [octahedron, angles 87 to 93°]", "As": "6 Y (2 at 2.87 and 4 at 2.88 Å)", "Te1": "6 Y at 3.15 Å", "Te2": "6 Y (4 at 3.11 and 2 at 3.12 Å)"}, "shortest_distances_of_other_pairs_Å": {"Y–Y": 3.9}, "lowest_mixture_of_other_formulas": [{"formula": "Y2AsTe", "space_group": "P6_3/mmc", "share_of_atoms": 0.375, "formation_energy_eV_per_atom": -1.787, "structure_is_by_analogy": true}, {"formula": "Y3SiTe2", "space_group": "Fddd", "share_of_atoms": 0.375, "formation_energy_eV_per_atom": -1.46, "structure_is_by_analogy": true}, {"formula": "Y4As3Te", "space_group": "P6_3/mmc", "share_of_atoms": 0.25, "formation_energy_eV_per_atom": -1.823, "structure_is_by_analogy": true}], "energy_above_that_mixture_meV_per_atom": -1}, "structure": {"cell": {"a": 8.391, "c": 21.067}, "sites": [["Y", "6c", 0, 0, 0.2602], ["Y", "18h", 0.1646, 0.8354, 0.0731], ["Si", "3a", 0, 0, 0], ["As", "9e", 0.5, 0, 0], ["Te", "3b", 0, 0, 0.5], ["Te", "9d", 0.5, 0, 0.5]], "relaxed_in": "r²SCAN+rVV10", "before_relaxation": {"source": "a calculated one from the Alexandria database", "space_group": "R-3m", "cell": {"a": 8.425, "c": 21.252}, "sites": [["Y", "6c", 0, 0, 0.2606], ["Y", "18h", 0.1644, 0.8356, 0.0726], ["Si", "3a", 0, 0, 0], ["As", "9e", 0.5, 0, 0], ["Te", "3b", 0, 0, 0.5], ["Te", "9d", 0.5, 0, 0.5]]}}, "notes_on_the_results": {"notes": ["Through its 3 As and 3 Te, Y1 shares edges with 12 Y, and corners with 6 Y (Y–As/Te–Y 180°). Through its 2 As and 3 Te, Y2 shares edges with 8 Y, and corners with 9 Y (Y–As/Te–Y 83 to 180°). That count leaves out Si.", "The formation energy is relative to hcp Y (ferromagnetic in r²SCAN+rVV10, unlike the real metal; the moments lower that metal by about 40 meV per Y atom), diamond Si, grey As and trigonal Te.", "The relaxed crystal is itself among the listed phases, one from Alexandria.", "No lower state came from starting with parallel spins."], "on_the_method": {"known_error": "On compounds with a large volume per atom in our tests, it missed measured formation enthalpies by 0.06 eV per atom and volumes by 1.7% on average. Its competing phases and elements may have used any of our builds. Put on one zero, their energies agreed within 0.13 meV per atom in nine of ten, but about one magnetic run in fifty ended in another state."}}, "run_times": {"relaxation_and_ground_state": ["The learned potential PET-MAD, first guess at the structure, which DFT may not use (16 atoms): 10 s on 4 vCPUs (Intel Xeon).", "r²SCAN+rVV10 single point, 2 runs (16 atoms): 16 s (108 k-points, light settings) and 23 s (3×3×3 k-mesh, spin-polarised) on 4 vCPUs (AMD EPYC).", "r²SCAN+rVV10 single point, 3 runs (16 atoms): from 8 s (108 k-points, spin-polarised, light settings) to 22 s (8×8×8 k-mesh) on 16 vCPUs (AMD EPYC), summing to 39 s.", "r²SCAN+rVV10 relaxation (16 atoms, 108 k-points, 5 steps): 12 s on 16 vCPUs (AMD EPYC).", "r²SCAN+rVV10 single point with band energies (16 atoms, 5×5×5 k-mesh, bands at 65 k-points): 18 s on 16 vCPUs (AMD EPYC).", "r²SCAN+rVV10 single point with density of states (16 atoms, 4×4×4 k-mesh, 8×8×8 k-mesh for the density of states): 15 s on 16 vCPUs (AMD EPYC).", "r²SCAN+rVV10+SOC single point with density of states (16 atoms, 4×4×4 k-mesh, 8×8×8 k-mesh for the density of states): 45 s on 16 vCPUs (AMD EPYC).", "Together these used 38 vCPU-minutes."]}}